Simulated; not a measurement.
{"formula": "Ba5Rh2Ag", "space_group": "I4/mcm", "property": "Bader charges", "method": {"name": "r²SCAN, with Bader's analysis of the density", "program": "our DFT code", "known_error": "In our tests on over 100 crystals, our DFT code's and VASP's mean charges of an element differed by 0.01 e in the median, and by about 0.3 e at most, in perchlorates, where our DFT code's match a calculation with all the electrons."}, "notes": ["A Bader charge is not an oxidation state: in a salt it's usually smaller, and in an alloy it also counts how the atoms share the space.", "Our own script averages the atoms' charges, and gives any maximum of the density on a bond between two like atoms of a non-metal or metalloid to those atoms.", "Electrons between the atoms, as in an electride, count as an atom's unless the density has a maximum there."], "values": {"mean_charges_e": {"Ba": 0.93, "Rh": -1.63, "Ag": -1.39}, "mean_basin_volumes_Å3": {"Ba": 33.3, "Rh": 34.2, "Ag": 48.1}}, "structure": {"cell": {"a": 8.514, "c": 15.618}, "sites": [["Ba", "4c", 0, 0, 0], ["Ba", "16l", 0.1638, 0.6638, 0.1287], ["Rh", "8h", 0.3663, 0.8663, 0], ["Ag", "4a", 0, 0, 0.25]], "relaxed_in": "r²SCAN", "starting_structure": "a calculated one from the Alexandria database"}, "ground_state": {"method": "r²SCAN", "program": "our DFT code", "energy_above_hull_meV_per_atom": 13, "magnetic_order": "none"}, "run_times": {"this_property": ["Our DFT code, r²SCAN single point with Bader charges (16 atoms, 200 k-points): 17 s on 16 vCPUs (AMD EPYC)."]}}